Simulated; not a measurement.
{"formula": "CaAuBi", "space_group": "F-43m", "property": "orbital make-up of the electronic states", "method": {"name": "r²SCAN+rVV10, with Löwdin's projections of the states", "program": "our DFT code", "known_error": "In our tests on 61 crystals, our DFT code and VASP agreed within 0.05 eV on a centre and 1 point on a share nine times in ten, but another choice of orbitals often changes a share by 10 to 60% of itself, and typically moves a centre by 0.1 eV, or by 0.3 for an early metal's d and 0.7 for a metal's p."}, "notes": ["Our DFT code projects the states on free atoms' orbitals, made orthogonal by Löwdin's method, and our own script averages over energy, so counts and shares are approximate.", "A shell's centre is the mean energy of the middle 80% of its filled states, over all its element's atoms, and its marks are the means around their 10% and 90% points. Its count includes its share of the bonds, so a formally empty shell has one too.", "Energies are from the Fermi level, and states are counted down to −12 eV, or −17 for Bi 6s and Bi 6p. A shell may have gaps between its marks, so its centre is a mean and needn't be a level. Weight in a distant band can pull a mark far out, and the centre too.", "Densities of states are of both spins, and are converged to about 5%, except beside narrow peaks and in dips. Those at the Fermi level are averaged over about 0.1 eV, so beside a steep edge they take in its tail.", "The empty d shell of Ca is projected on for the shares, and not for the counts.", "The d shell of Ca is wide enough to take in part of the neighbours' states, so its weight at the Fermi level can be too high.", "These states are calculated without spin–orbit coupling, which would split Au 5d and Bi 6p."], "caution": "Some of these results are doubtful; see the notes after them.", "structure": {"cell": {"a": 6.866}, "sites": [["Ca", "4a", 0, 0, 0], ["Au", "4c", 0.25, 0.25, 0.25], ["Bi", "4b", 0.5, 0.5, 0.5]], "relaxed_in": "r²SCAN+rVV10", "starting_structure": "a measured one from the Crystallography Open Database"}, "values": {"filled_shells": {"Au 5d": {"electrons_per_atom": 9.8, "centre_eV": -5.28, "lower_mark_eV": -5.8, "upper_mark_eV": -4.4}, "Bi 6s": {"electrons_per_atom": 1.9, "centre_eV": -11.58, "lower_mark_eV": -12.0, "upper_mark_eV": -7.4}, "Bi 6p": {"electrons_per_atom": 4.2, "centre_eV": -3.01, "lower_mark_eV": -5.9, "upper_mark_eV": -1.2}}, "states_at_the_fermi_level_per_eV_per_atom": 0.09, "mean_states_per_eV_per_atom_in_ranges_from_the_fermi_level": {"−1.5 to 0 eV": 0.24, "−0.3 to 0 eV": 0.053, "0 to 0.3 eV": 0.12, "0 to 1.5 eV": 0.42}, "shares_at_the_fermi_level_percent": {"Bi 6p": 34, "Ca 3d": 15, "Bi 6s": 6, "Au 5d": 4, "the rest": 40}, "states_at_the_fermi_level_per_eV_per_atom_of_its_element": {"Ca 3d": 0.041, "Au 5d": 0.011, "Bi 6s": 0.017, "Bi 6p": 0.092}}, "ground_state": {"method": "r²SCAN+rVV10", "program": "our DFT code", "energy_above_hull_meV_per_atom": 0, "magnetic_order": "none"}, "notes_on_the_results": {"notes": ["Within 1.5 eV of the Fermi level the density of states, per eV and atom and averaged over about 0.1 eV, is highest (0.68) at the lower end of that range. Within 1.5 eV of the Fermi level it is lowest (0.050) at −0.15 eV.", "The rest of the states lies in shells that aren't named, such as most elements' outer s, or in no orbital, as between the atoms. At the Fermi level it is so large that the named shells are a poor description. Most metals' empty p shells aren't projected on, so their neighbours' counts and shares take in part of that weight.", "The remaining notes are on the crystal's structure and ground state.", "Learned potentials relaxed some other structures of this formula and put them higher, and DFT didn't calculate them, so one may still be lower."]}, "run_times": {"this_property": ["Our DFT code, r²SCAN+rVV10 single point with density of states, 2 runs (3 atoms, 9×9×9 k-mesh, 17×17×17 k-mesh for the density of states): 8 s each on 4 vCPUs (AMD EPYC).", "Of these, the runs added for the analysis of the shells used 32 vCPU-seconds.", "Of these, the runs added for the analysis of the Fermi level used 32 vCPU-seconds."]}}